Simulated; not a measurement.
{"formula": "Sc3ZrSn2C2", "space_group": "P3m1", "property": "optical response and colour of a metal", "method": {"name": "r²SCAN", "program": "dft", "known_error": "In our tests on 21 metals, its reflectance near 633 nm missed the measured one by 4 percentage points in the median, but by 19 to 28 in copper, TiN and AuAl₂, and in an earlier test by 38 in VN."}, "notes": ["The spectrum is that of independent particles, without local fields or spin–orbit coupling. The free electrons' damping isn't calculated, but taken as 0.1 eV. The transitions between bands are smeared by 0.1 eV, and their lifetimes, which would smooth peaks and dips, are left out.", "A reflectance is a flat surface's at normal incidence, and the colour is that of its mirror reflection in daylight. They and ε are means over polarisations. The film is free-standing and has that mean ε, and the sunlight is AM1.5G. The sphere is far smaller than the wavelength, and a value for a range is a mean over photon energy.", "The lowest plasmon is taken as the first energy at which ε₁ rises through zero with an ε₂ under 2, or under 5 if that zero is sharp. The strongest peak of energy loss can lie far higher. Over 8 eV ε₁ often grazes zero, so the plasmon can be many eV wide, and another zero could have counted. Its energy hasn't been tested against measurement.", "The remaining notes are on the crystal's structure and ground state.", "r²SCAN puts grey tin, the reference for Sn, about 0.1 eV per atom too far below white tin, the metal (against the real difference in Mehl et al., arXiv:2010.07168). So a metal's formation energy can be about 0.1 eV too high for each Sn atom, as our fit to measured intermetallics also finds, with a wide scatter. That changes its energy above the hull only where elemental Sn is a competing phase."], "values": {"unscreened_plasma_energy_of_free_electrons_eV": 4.14, "least_unscreened_plasma_energy_over_polarisations_eV": 1.09, "polarisation_of_plasmon_and_onset": "across c", "lowest_plasmon_eV": 14.49, "interband_onset_eV": null, "reflectance_percent": {"450 nm": 45, "550 nm": 53, "633 nm": 54, "650 nm": 54}, "permittivity_at_633_nm": {"ε1": 0.39, "ε2": 20}, "interband_ε2": {"0.5 eV": 34, "0.75 eV": 23, "1 eV": 20, "1.25 eV": 18, "1.5 eV": 20, "2 eV": 19, "3 eV": 11, "5 eV": 8.1}, "colour_CIELAB": {"L*": 78, "a*": -1, "b*": 7, "C*": 7}, "sunlight_absorbed_by_an_opaque_piece_percent": 47, "daylight_through_a_10_nm_film_percent": 29, "width_of_hyperbolic_range_eV": 0.15, "absorption_of_a_small_sphere_in_water_um2_per_um3": {"400 to 700 nm": 16, "700 to 1350 nm": 5.0}, "mean_interband_ε2_from_800_to_2500_nm": 22}, "structure": {"cell": {"a": 3.378, "c": 14.716}, "sites": [["Sc", "1a", 0, 0, 0], ["Sc", "1a", 0, 0, 0.3344], ["Sc", "1b", "1/3", "2/3", 0.4987], ["Zr", "1b", "1/3", "2/3", 0.8328], ["Sn", "1a", 0, 0, 0.6675], ["Sn", "1b", "1/3", "2/3", 0.1666], ["C", "1c", "2/3", "1/3", 0.4174], ["C", "1c", "2/3", "1/3", 0.9148]], "relaxed_in": "r²SCAN", "starting_structure": "a calculated one from the Open Quantum Materials Database"}, "ground_state": {"method": "r²SCAN", "program": "dft", "energy_above_hull_meV_per_atom": 3, "magnetic_order": "none"}, "notes_on_the_results": {"notes": ["The free electrons' plasma energy is 4.14 eV (5.0 across c and 1.1 along c). The plasmon is given for light polarised across c, where the crystal conducts best. That polarisation's ε₁ first rises through zero at 1.28 eV, but with an ε₂ of 23 that is too damped to count as a plasmon. The lowest zero that is sharp, or has little loss, is the plasmon at 14.49 eV.", "Up to 8 eV, the mean ε₂ of the transitions between bands has local peaks of 36 at 0.6 eV and 22 at 1.6 eV. For light polarised across c, the ε₂ of the transitions between bands is already over 1 at 0.3 eV, the lowest energy that is looked at, so no onset is given. A clear window, in which it stays under 1 just above the plasmon, is looked for only where the plasmon lies under 5 eV.", "At 633 nm, by axis, ε is −4.8 + 23i across c and 11 + 14i along c. Depending on the polarisation, it reflects 60% across c and 43% along c, a contrast of 17 points.", "The absorption of a small sphere of it in water has no strong, clear peak between 0.5 and 5 eV, but rises to 64 μm² per μm³ by 5 eV. The sphere's plasmon needs ε₁ near −3.5 and a small ε₂.", "From 0.3 eV, the lowest energy that is looked at, to 0.45 eV the crystal is hyperbolic: ε₁ is negative for one polarisation and positive for another, and in both larger in size than ε₂. The loss matters least at 0.30 eV, where ε is −199 + 96i across c and 31 + 16i along c. Its upper end is set by the positive ε₁, and just beyond it ε is 31 + 33i along c."]}, "run_times": {"this_property": ["r²SCAN single point with independent-particle optics (8 atoms, 441 k-points, 105 bands, k·p interpolation between the k-points): 72 s on 4 vCPUs (AMD EPYC)."]}}